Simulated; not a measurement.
{"formula": "TlIO4", "space_group": "I4_1/a", "property": "relaxed structure and formation energy", "method": {"name": "r²SCAN", "program": "our DFT code", "known_error": "On oxides and halides in our tests, it missed measured formation enthalpies by 0.07 eV per atom and volumes by 1% on average. Its competing phases and elements may have used any of our builds. Put on one zero, their energies agreed within 0.13 meV per atom in nine of ten, but about one magnetic run in fifty ended in another state."}, "notes": ["A learned potential took the relaxation's first steps, and DFT finished it. No distortion of lower symmetry was looked for, except any that an order of spins or orbitals brings, so the crystal may be unstable against one.", "The values with spin–orbit coupling rest on a further run, with no atom moved. All the others leave it out. In our tests on six compounds, our DFT code and VASP differed by 0.01 eV per atom on average in the coupling's effect on the formation energy.", "The hull is built from a list of measured and predicted phases of these elements, in the same method. Most of those were relaxed by a learned potential and then loosely by DFT, which in a few left the potential's cell as it was.", "Without spin–orbit coupling, which lowers free atoms of Tl, Pb, Bi and Po, the cohesive energy is too high.", "The formation energy is relative to hcp Tl, solid I₂ and O₂ molecules.", "Our list of phases has no other structure of this formula, so none was compared.", "The gap in r²SCAN is typically 20 to 30% too narrow, by our tests."], "structure": {"origin_choice": 2, "cell": {"a": 5.906, "c": 12.682}, "sites": [["Tl", "4a", 0, 0.25, 0.125], ["I", "4b", 0, 0.25, 0.625], ["O", "16f", 0.1291, 0.0372, 0.7043]], "relaxed_in": "r²SCAN", "before_relaxation": {"source": "a calculated one from the Materials Project", "space_group": "I4_1/a", "origin_choice": 2, "cell": {"a": 5.998, "c": 13.248}, "sites": [["Tl", "4a", 0, 0.25, 0.125], ["I", "4b", 0, 0.25, 0.625], ["O", "16f", 0.1202, 0.0326, 0.7017]]}}, "values": {"formation_energy_eV_per_atom": -0.364, "energy_above_hull_meV_per_atom": 140, "cohesive_energy_eV_per_atom": 2.81, "band_gap_eV": 2.35, "gap_is_direct": false, "least_direct_gap_eV": 2.49, "density_g_per_cm3": 5.93, "volume_Å3_per_atom": 18.43, "magnetic_order": "none", "formation_energy_with_spin_orbit_eV_per_atom": -0.318, "band_gap_with_spin_orbit_eV": 2.32, "least_direct_gap_with_spin_orbit_eV": 2.46, "dimensions_of_bonding": 3, "is_polar": false, "nearest_neighbours_Å": {"I–O": 1.78, "Tl–O": 2.85}, "neighbours": {"Tl": "8 O (4 at 2.85 and 4 at 2.95 Å) [TlO₈ triangular dodecahedron]", "I": "4 O at 1.78 Å [IO₄ tetrahedron]", "O": "1 I at 1.78 Å and 2 Tl at 2.85 and 2.95 Å"}, "lowest_mixture_of_other_formulas": [{"formula": "Tl(IO3)3", "space_group": "R-3", "share_of_atoms": 0.562, "formation_energy_eV_per_atom": -0.376, "structure_is_from": "the Materials Project"}, {"formula": "Tl6IO12", "space_group": "R-3", "share_of_atoms": 0.352, "formation_energy_eV_per_atom": -0.712, "structure_is_from": "Alexandria"}, {"formula": "Tl2(IO3)3", "space_group": "P-1", "share_of_atoms": 0.086, "formation_energy_eV_per_atom": -0.489, "structure_is_from": "the Materials Project"}], "energy_above_that_mixture_meV_per_atom": 140}, "notes_on_the_results": {"notes": ["Through its 8 O, Tl shares edges with 4 Tl, and corners with 8 I. Through its 4 O, I shares corners with 8 Tl.", "The relaxed crystal is itself among the listed phases, one from the Materials Project, and the Materials Project or the COD lists a sample in its space group.", "No moments survive from a start with parallel spins.", "The band gap is indirect, from a point near k = (0.29, 0, 0) to a point near k = (0.58, 0.14, 0). The least direct gap lies at a point near k = (0.53, 0.07, 0). Here k is in the reciprocal axes of the conventional cell."]}, "run_times": {"relaxation_and_ground_state": ["Our DFT code, r²SCAN single point, 2 runs (12 atoms): 8 s (32 k-points) and 17 s (4×4×4 k-mesh, spin-polarised) on 4 vCPUs (AMD EPYC).", "Our DFT code, r²SCAN relaxation (12 atoms, 4×4×4 k-mesh, 7 steps): 18 s on 4 vCPUs (AMD EPYC).", "Our DFT code, r²SCAN relaxation (12 atoms, 200 k-points, 2 steps): 5 s on 16 vCPUs (AMD EPYC).", "Our DFT code, r²SCAN single point with band energies, 3 runs (12 atoms, 4×4×4 k-mesh): from 13 s (bands at 45 k-points) to 28 s (bands at 64 k-points) on 4 vCPUs (AMD EPYC), summing to 60 s.", "Our DFT code, r²SCAN+SOC single point with band energies (12 atoms, 32 k-points, bands at 11 k-points): 8 s on 16 vCPUs (AMD EPYC).", "Together these used 10 vCPU-minutes."]}}